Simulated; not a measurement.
{"formula": "LaPdGe2", "space_group": "Cmcm", "property": "a calculation that gave no result", "of": {"calculation": "the vibrations' shifts with pressure"}, "method": {"name": "the vibrations' shifts with pressure, for the crystal as relaxed in r²SCAN", "program": "dft"}, "caution": "The crystal's structure or ground state is in some doubt; see the notes after the results.", "structure": {"cell": {"a": 4.408, "b": 17.434, "c": 4.407}, "sites": [["La", "4c", 0, 0.1082, 0.25], ["Pd", "4c", 0, 0.3217, 0.25], ["Ge", "4c", 0, 0.4635, 0.25], ["Ge", "4c", 0, 0.7496, 0.25]], "relaxed_in": "r²SCAN", "starting_structure": "a calculated one from the Open Quantum Materials Database"}, "ground_state": {"method": "r²SCAN", "program": "dft", "energy_above_hull_meV_per_atom": 0, "magnetic_order": "none"}, "notes_on_the_results": {"notes": ["It stopped with an error.", "The remaining notes are on the crystal's structure and ground state.", "Learned potentials relaxed some other structures of this formula and put them higher, and DFT didn't calculate them, so one may still be lower."]}, "run_times": {"this_calculation": ["r²SCAN relaxation in a fixed cell, 6 runs (8 atoms, 512 k-points): from 10 s (1 step) to 55 s (4 steps) on 16 vCPUs (AMD EPYC), summing to 2.5 min.", "r²SCAN DFPT Γ-point phonons with their ground state, 2 runs (8 atoms, 512 k-points): 13 to 14 min each on 16 vCPUs (AMD EPYC).", "The DFT code, check of an input that wasn't run, unfinished: 1 s on 16 vCPUs (AMD EPYC).", "Together these used 8.0 vCPU-hours."]}}